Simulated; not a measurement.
{"formula": "Au8InSi2", "space_group": "C2/m", "property": "plasma frequency and Fermi velocity", "method": {"name": "r²SCAN", "program": "The DFT code and BoltzTraP2 26.3.1", "known_error": "In our tests on 28 metals, its plasma frequencies missed the measured ones by 13% in the median and were mostly too high, most of all in the magnets Fe and FeSn, at 1.7 and 2.6 times the measured."}, "notes": ["BoltzTraP2 interpolated the bands from 2151 irreducible k-points. The sums over the Fermi surface are at 300 K, without spin–orbit coupling. The plasma frequency is Drude's, unscreened. All electrons are taken to have one mean free path λ, which isn't calculated. Correlations that make electrons heavier are left out."], "structure": {"cell": {"a": 7.832, "b": 10.749, "c": 4.84, "beta": 94.77}, "sites": [["Au", "4g", 0, 0.2635, 0], ["Au", "4i", 0.3718, 0, 0.1946], ["Au", "8j", 0.1967, 0.1316, 0.6209], ["In", "2a", 0, 0, 0], ["Si", "4h", 0, 0.3202, 0.5]], "relaxed_in": "r²SCAN", "starting_structure": "a calculated one from the Alexandria database"}, "values": {"plasma_frequency_eV": 5.03, "rms_fermi_velocity_1e5_m_per_s": 7.92, "resistivity_times_mean_free_path_1e-16_ohm_m2": 16.7, "lowest_plasma_frequency_eV": 4.77, "highest_plasma_frequency_eV": 5.46, "resistivity_times_mean_free_path_along_best_axis_1e-16_ohm_m2": 14.9, "resistivity_times_mean_free_path_along_worst_axis_1e-16_ohm_m2": 18.2}, "ground_state": {"method": "r²SCAN", "program": "dft", "energy_above_hull_meV_per_atom": 52, "magnetic_order": "none"}, "notes_on_the_results": {"notes": ["The plasma frequency is 5.46 eV along b, 4.82 at 2° from [10−1] and 4.77 at 28° from the normal to the ab plane, with a root mean square of 5.03. On their own k-mesh, these sums have 0.28 states per eV and atom at the Fermi level.", "The resistivity times λ is 14.9 × 10⁻¹⁶ Ω m² along b, 17.2 at 16° from c and 18.2 at 16° from the normal to the bc plane, with a harmonic mean of 16.7."]}, "run_times": {"this_property": ["r²SCAN single point with band energies, 8 runs (11 atoms, 252 k-points): from 15 s (bands at 109 k-points) to 34 s (bands at 1,075 k-points) on 16 vCPUs (AMD EPYC), summing to 3.1 min.", "BoltzTraP2, band interpolation and Boltzmann transport, 4 runs (11 atoms): from 6 s (5 bands, 109 irreducible k-points) to 24 s (6 bands, 2,151 irreducible k-points) on 4 vCPUs (AMD EPYC), summing to 45 s.", "Together these used 53 vCPU-minutes."]}}